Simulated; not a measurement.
{"title": "The residual resistivity of amorphous Al3Ta", "composition, at.%": {"Al": 75.0, "Ta": 25.0}, "the perfect crystal": "Al3Ta (D022), I4/mmm (139)", "series": ["The residual resistivity of amorphous Ta–Al", "The residual resistivity of Al3Ta (D022) as it loses its order", "The residual resistivity of amorphous aluminides"], "method": "The Kubo–Greenwood formula, summed by our own script on the levels and velocities of plane-wave PAW DFT in VASP 6.6.1, in r²SCAN, PBEsol and LDA, all on structures that PBEsol relaxed at 400 eV on 2×2×2 k-points. Each method has one self-consistent run on each cell, on 8 other inequivalent k-points, at 400 eV, with a Gaussian smearing of 0.1 eV and the PBE PAW datasets Al and Ta. The runs have no spin, and no moments were tried. A periodic cell conducts perfectly by itself, so each one's conductivity, as a mean over directions, was summed with an added scattering rate η of 0.1 to 0.5 eV (a Lorentzian's half width), and fitted to 1/(ρ + aη) + cη. The result is the cells' mean ρ, and the extrapolation is our own. The atoms are at rest, so it leaves out phonons, as well as grain boundaries, surfaces, spin–orbit coupling and localisation beyond the cell.", "structures found by": "Three glasses of 140 atoms in a cube were quenched on the learned potential PET-MAD-XS, which has no spin, with every mass set to 40 u. Each random packing was held at 4200 K for 4 ps, cooled to 1260 K at a fixed volume, in 5 or 20 ps, and then further at zero pressure. The learned potential PET-MAD relaxed its atoms, and PBEsol then relaxed those and its volume. That is a far faster quench than any real one, and a deposited film may be less dense, differently ordered, partly crystalline or of several phases.", "our tests": "We haven't tested the size of the glass's cell, or the speed of its quench.", "lab check": "This method missed its lab check on glasses. r²SCAN (or PBEsol, for one with moments) was off by a factor of 1.5 on average, where our limit for passing is 1.35, against the measured resistivities of 14 amorphous alloys of transition metals with Si, Al or N. It was too low for 12 of them, and sevenfold too low for the richest in Si. It also put two of Ti with Si in the wrong order, among three pairs that differ only in composition. All were of two elements, only one had N, and none had Cu, Ru, Rh, Ir, B, C, O or two transition metals.", "results": {"r²SCAN": {"the residual resistivity, in µΩ·cm": 174, "the same from each cell alone, µΩ·cm": [175, 155, 192], "the same from η of 0.2 to 0.6 eV, µΩ·cm": 172, "states at the Fermi level, per eV and atom": 0.41, "the perfect crystal's states there": 0.15, "energy over the perfect crystal, eV per atom": 0.306}, "PBEsol": {"the residual resistivity, in µΩ·cm": 166, "the same from each cell alone, µΩ·cm": [167, 153, 180], "the same from η of 0.2 to 0.6 eV, µΩ·cm": 165, "states at the Fermi level, per eV and atom": 0.45, "the perfect crystal's states there": 0.17, "energy over the perfect crystal, eV per atom": 0.277}, "LDA": {"the residual resistivity, in µΩ·cm": 166, "the same from each cell alone, µΩ·cm": [166, 153, 179], "the same from η of 0.2 to 0.6 eV, µΩ·cm": 164, "states at the Fermi level, per eV and atom": 0.46, "the perfect crystal's states there": 0.16, "energy over the perfect crystal, eV per atom": 0.283}}, "the methods' range, as % of their mean": 5, "each element's rough share of the states at the Fermi level within the atoms' spheres, in r²SCAN, %": {"Al": 19, "Ta": 80}, "the relaxed cells, in PBEsol": {"density, g/cm³": 6.56, "the perfect crystal's density, g/cm³": 6.97, "swelling over the perfect crystal with as many atoms, % by volume (unsure by 0.5 points or more)": 6.4, "shortest and typical distance from an atom of the first element to the nearest of the second, Å": {"Ta–Ta": [2.56, 2.84], "Ta–Al": [2.58, 2.69], "Al–Al": [2.5, 2.63]}}, "the first cell": {"vectors, Å": [[13.24, 0.0, 0.0], [0.0, 13.24, 0.0], [0.0, 0.0, 13.24]], "atoms, Å": [["Al", 8.83, 6.71, 2.57], ["Al", 9.24, 4.85, 7.18], ["Al", 2.55, 4.36, 7.12], ["Al", 0.81, 6.66, 12.47], ["Al", 11.28, 11.02, 7.58], ["Al", 8.84, 1.39, 4.41], ["Al", 4.54, 0.18, 1.52], ["Al", 11.41, 11.48, 1.9], ["Al", 10.55, 8.66, 8.72], ["Al", 13.06, 5.19, 3.41], ["Al", 8.85, 7.04, 5.56], ["Al", 9.9, 9.02, 11.66], ["Al", 8.91, 12.55, 7.76], ["Al", 11.24, 0.41, 3.21], ["Al", 4.64, 4.64, 5.1], ["Al", 10.55, 3.56, 0.02], ["Al", 0.23, 11.04, 12.92], ["Al", 8.7, 12.04, 5.14], ["Al", 6.92, 9.71, 8.58], ["Al", 3.72, 7.86, 11.2], ["Al", 3.38, 10.2, 12.39], ["Al", 12.08, 7.56, 10.56], ["Al", 2.34, 8.54, 6.14], ["Al", 7.06, 10.99, 11.54], ["Al", 10.72, 6.39, 12.98], ["Al", 6.65, 0.6, 11.37], ["Al", 10.82, 8.0, 3.89], ["Al", 10.95, 0.06, 5.94], ["Al", 4.83, 4.6, 8.63], ["Al", 1.76, 3.65, 2.67], ["Al", 11.47, 5.98, 8.32], ["Al", 3.84, 6.88, 0.39], ["Al", 6.63, 12.39, 9.16], ["Al", 2.33, 12.39, 0.56], ["Al", 10.68, 4.68, 2.45], ["Al", 3.89, 9.11, 1.8], ["Al", 6.01, 6.25, 11.73], ["Al", 7.36, 5.39, 9.45], ["Al", 4.28, 10.9, 9.79], ["Al", 6.43, 8.36, 6.01], ["Al", 0.12, 8.98, 8.39], ["Al", 1.96, 1.22, 7.15], ["Al", 11.16, 2.88, 4.73], ["Al", 9.23, 4.06, 10.83], ["Al", 6.64, 6.19, 4.13], ["Al", 1.26, 4.01, 11.27], ["Al", 2.38, 4.77, 0.35], ["Al", 8.56, 1.97, 12.38], ["Al", 7.5, 8.34, 10.77], ["Al", 8.28, 7.62, 0.08], ["Al", 0.21, 12.51, 9.0], ["Al", 6.63, 3.42, 11.16], ["Al", 6.22, 8.75, 3.11], ["Al", 13.22, 0.12, 1.15], ["Al", 0.19, 7.56, 4.55], ["Al", 4.29, 2.32, 11.61], ["Al", 7.93, 4.61, 0.11], ["Al", 12.47, 1.84, 7.15], ["Al", 8.19, 7.46, 8.08], ["Al", 3.75, 4.97, 11.02], ["Al", 4.07, 6.64, 6.81], ["Al", 2.78, 8.3, 8.87], ["Al", 10.54, 11.24, 12.79], ["Al", 4.53, 9.55, 7.53], ["Al", 9.65, 6.53, 10.38], ["Al", 12.56, 2.5, 2.21], ["Al", 3.04, 2.15, 0.61], ["Al", 10.89, 3.27, 8.83], ["Al", 0.26, 3.82, 5.66], ["Al", 5.34, 1.47, 9.16], ["Al", 6.37, 11.47, 3.45], ["Al", 12.89, 9.45, 2.51], ["Al", 1.99, 9.5, 3.65], ["Al", 4.7, 0.36, 4.73], ["Al", 8.91, 2.25, 1.88], ["Al", 7.85, 10.17, 1.09], ["Al", 3.93, 7.63, 4.11], ["Al", 6.62, 11.12, 6.3], ["Al", 1.9, 1.01, 11.61], ["Al", 10.84, 1.98, 11.09], ["Al", 2.6, 2.57, 4.95], ["Al", 7.06, 3.22, 7.81], ["Al", 1.54, 8.93, 0.55], ["Al", 7.95, 12.87, 0.19], ["Al", 6.72, 2.94, 5.09], ["Al", 8.68, 9.68, 3.75], ["Al", 1.03, 6.42, 9.75], ["Al", 0.53, 6.42, 6.99], ["Al", 9.23, 10.67, 9.54], ["Al", 6.83, 3.88, 2.54], ["Al", 0.37, 4.17, 8.59], ["Al", 2.94, 0.06, 9.35], ["Al", 4.04, 5.3, 2.64], ["Al", 12.92, 2.33, 12.67], ["Al", 0.06, 12.39, 6.42], ["Al", 12.25, 7.08, 1.75], ["Al", 11.47, 8.33, 6.34], ["Al", 6.73, 0.87, 2.94], ["Al", 6.29, 6.57, 1.4], ["Al", 2.41, 12.33, 5.34], ["Al", 1.76, 11.53, 10.8], ["Al", 12.24, 8.85, 12.84], ["Al", 3.4, 11.59, 2.93], ["Al", 0.3, 10.01, 5.71], ["Al", 5.39, 11.18, 0.69], ["Ta", 10.64, 0.67, 0.42], ["Ta", 5.77, 8.77, 12.91], ["Ta", 4.44, 12.41, 7.23], ["Ta", 9.41, 2.03, 6.92], ["Ta", 8.38, 1.6, 9.48], ["Ta", 0.22, 1.16, 4.67], ["Ta", 0.39, 11.93, 3.53], ["Ta", 1.12, 8.93, 11.03], ["Ta", 5.49, 7.37, 9.1], ["Ta", 4.27, 12.76, 11.91], ["Ta", 11.35, 5.62, 5.48], ["Ta", 4.6, 2.48, 6.78], ["Ta", 6.77, 0.71, 6.87], ["Ta", 6.62, 5.6, 6.77], ["Ta", 11.15, 10.84, 4.6], ["Ta", 2.14, 5.71, 4.82], ["Ta", 12.04, 10.49, 10.4], ["Ta", 4.39, 10.24, 4.99], ["Ta", 8.92, 4.5, 4.41], ["Ta", 9.35, 12.88, 11.03], ["Ta", 1.75, 6.94, 2.31], ["Ta", 2.2, 0.8, 2.88], ["Ta", 5.09, 4.32, 0.27], ["Ta", 12.93, 4.74, 0.69], ["Ta", 11.91, 4.77, 10.98], ["Ta", 2.13, 10.91, 7.88], ["Ta", 2.88, 2.84, 9.32], ["Ta", 0.06, 1.92, 9.83], ["Ta", 10.26, 8.97, 1.42], ["Ta", 4.51, 2.53, 2.96], ["Ta", 6.16, 2.01, 0.48], ["Ta", 8.92, 12.42, 2.56], ["Ta", 9.01, 9.7, 6.64], ["Ta", 11.04, 0.38, 8.92], ["Ta", 12.43, 13.09, 11.55]]}, "notes_on_the_results": {"doubts": ["A glass began to crystallise in its first quench, and was cooled again faster."]}, "run_times": ["melting and quenching, on the learned potential PET-MAD-XS, 3 runs (140 atoms): 769 to 940 s each on 4 vCPUs (Intel Xeon).", "relaxations with the learned potential PET-MAD, and not DFT, 4 runs (140 to 192 atoms): 21 to 48 s each on 4 vCPUs (AMD EPYC, Intel Xeon).", "PBEsol relaxation, in VASP, 7 runs (140 to 192 atoms): 233 to 2,152 s each on 32 vCPUs (AMD EPYC, Intel Xeon).", "r²SCAN single point with optical matrix elements, in VASP, 6 runs (140 to 192 atoms): 601 to 1,073 s each on 32 vCPUs (AMD EPYC, Intel Xeon).", "PBEsol single point with optical matrix elements, in VASP, 6 runs (140 to 192 atoms): 317 to 529 s each on 32 vCPUs (AMD EPYC, Intel Xeon).", "LDA single point with optical matrix elements, in VASP, 6 runs (140 to 192 atoms): 333 to 721 s each on 32 vCPUs (AMD EPYC, Intel Xeon)."]}